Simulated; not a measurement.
{"formula": "VTe4Br", "space_group": "C2/c", "property": "electric field gradients and quadrupole couplings", "method": {"name": "r²SCAN+rVV10", "program": "dft", "known_error": "In our tests on 74 crystals, 83 quadrupole couplings of various elements lay typically 10% from the measured ones, and within 25% four times in five, though small ones can be far off."}, "notes": ["The gradients are for atoms at rest. Vzz is the tensor's principal value of largest size. A coupling is the size of eQVzz/h, for the isotope's tabulated quadrupole moment Q (Stone, IAEA, INDC(NDS)-0833, 2021). A site's number counts its element's sites in the structure's order.", "Spin–orbit coupling is left out, which can move the gradients at and beside Te. In our tests it moved some heavy elements' by next to nothing, and Bi's in Bi₂Se₃ by over half."], "caution": "The crystal's structure or ground state is in some doubt; see the notes after the results.", "values": {"sites": {"V": {"Vzz_1e21_V_per_m2": 3.99, "asymmetry": 0.29, "isotope": "51V", "quadrupole_coupling_size_MHz": 5.02, "highest_NQR_line_MHz": 1.07}, "Te1": {"Vzz_1e21_V_per_m2": -24.4, "asymmetry": 0.54}, "Te2": {"Vzz_1e21_V_per_m2": 61.7, "asymmetry": 0.15}, "Br": {"Vzz_1e21_V_per_m2": -18.3, "asymmetry": 0.03, "Vzz_axis": "along c", "isotope": "79Br", "quadrupole_coupling_size_MHz": 137, "highest_NQR_line_MHz": 68.4}}}, "structure": {"cell": {"a": 8.784, "b": 13.248, "c": 6.457, "beta": 111.17}, "sites": [["V", "4e", 0, 0.0007, 0.25], ["Te", "8f", 0.0664, 0.1649, 0.5346], ["Te", "8f", 0.2401, 0.0785, 0.1174], ["Br", "4e", 0, 0.4152, 0.25]], "relaxed_in": "r²SCAN+rVV10", "starting_structure": "a calculated one from the Alexandria database"}, "ground_state": {"method": "r²SCAN+rVV10", "program": "dft", "energy_above_hull_meV_per_atom": 138, "magnetic_order": "none"}, "notes_on_the_results": {"notes": ["By Löwdin's projections, Br's p orbital along the axis of Vzz holds 1.94 electrons, and the two across it 1.76 each on average. These counts move charge from anions to cations, so they compare only between sites with like neighbours, and to about 0.03 electron. In our tests an imbalance of under 0.2 electron followed the gradient poorly.", "The remaining notes are on the crystal's structure and ground state.", "The crystal's relaxation began in space group P-1 with 12 atoms in the primitive cell, and ended within 0.03 Å of the higher symmetry of space group C2/c.", "In r²SCAN+rVV10, a gap as narrow as this crystal's is often half the real one, or less."]}, "run_times": {"this_property": ["r²SCAN+rVV10 single point with electric field gradients (12 atoms, 120 k-points): 20 s on 16 vCPUs (Intel Xeon).", "r²SCAN+rVV10 single point (12 atoms, 120 k-points): 30 s on 16 vCPUs (Intel Xeon).", "Together these used 13 vCPU-minutes."]}}